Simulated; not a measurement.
{"formula": "SrNiC2", "space_group": "Amm2", "property": "surface energy and band edges", "of": {"face": "(1 0 0)", "termination": "half a plane of Sr, with NiC2 at 2.01 Å beneath it as cut"}, "method": {"name": "r²SCAN on a slab, with HSE06 for the band edges that are marked so", "program": "dft", "known_error": "In our tests on ten faces, ionisation energies were on average 0.4 eV off in HSE06 and 0.8 in r²SCAN, and up to 1.1 and 1.7 too low (MgO), and seven faces' affinities 0.3 and 0.4 eV off on average, and up to 0.9 and 1.2; the surface energy is untested."}, "notes": ["The band edges given are the crystal's own.", "The surface stress is rough: in our test on one face of a metal, it went from 0.8 to 1.9 N/m with the mesh and the thickness.", "The cut leaves half of one plane on each side, and a face that ends in a whole plane can have very different values.", "The cut breaks 28.6 Sr–C (2.82 to 2.85 Å) bonds per nm², for the two new faces together.", "The slab is bare and stoichiometric. A learned potential (PET-OMat) chose its cut and starting positions, from which r²SCAN relaxed it, with its middle held. A reconstruction may have been missed.", "The remaining notes are on the crystal's structure and ground state.", "In an intermetallic compound, boride, carbide or silicide of a transition metal, the gap in r²SCAN can be too wide as well as too narrow."], "caution": "Some of these results are doubtful; see the notes after them.", "values": {"surface_energy_J_per_m2": 1.24, "ionisation_energy_eV": 2.2, "electron_affinity_eV": 2.02, "ionisation_energy_hse06_eV": 2.0, "electron_affinity_hse06_eV": 1.4, "work_function_eV": 2.16, "gap_at_face_eV": 0.0, "tensile_surface_stress_averaged_over_directions_N_per_m": 1.2, "outer_atoms_move_out_from_slab_middle_A": {"Sr": -0.26}}, "structure": {"cell": {"a": 4.01, "b": 4.573, "c": 6.119}, "sites": [["Sr", "2a", 0, 0, 0], ["Ni", "2b", 0.5, 0, 0.3805], ["C", "4e", 0.5, 0.1452, 0.6871]], "relaxed_in": "r²SCAN", "starting_structure": "a calculated one from the Alexandria database", "slab": {"atoms": 48, "thickness_A": 24.1, "surface_cell": {"a": 4.57, "b": 6.12, "gamma": 90.0}}}, "ground_state": {"method": "r²SCAN", "program": "dft", "energy_above_hull_meV_per_atom": 0, "magnetic_order": "none"}, "notes_on_the_results": {"notes": ["Those differ slightly, which adds to the error of any difference between the runs, and can by itself fail a check.", "The face has states of its own at the Fermi level. Moments or a larger reconstruction could open a gap and lower the energy.", "HSE06 was run on a mesh that is coarse for a slab with no gap, so its band edges are less sure.", "HSE06 changes the step in potential across the face by 0.6 eV, far more than usual, so its band edges are less sure."]}, "run_times": {"this_property": ["The learned potential PET-OMat, first guess at the structure, which DFT may not use (4 atoms): 10 s on 4 vCPUs (AMD EPYC).", "The learned potential PET-OMat, screening and relaxations of candidate slabs, 4 runs (at most 128 atoms): from 34 s (1 face) to 3.7 min (12 faces) on 16 vCPUs, summing to 5.8 min.", "r²SCAN single point, 10 runs: from 12 s (8 atoms, 1,890 k-points) to 3.3 min (32 atoms, 150 k-points, cell with vacuum) on 16 vCPUs, summing to 12 min.", "r²SCAN single point, 8 runs: from 10 s (4 atoms, 686 k-points) to 1.9 min (4 atoms, 3,888 k-points) on 4 vCPUs (Intel Xeon), summing to 6.0 min.", "r²SCAN relaxation in a fixed cell, 5 runs (cell with vacuum): from 15 s (32 atoms, 20 k-points, 5 steps) to 2.7 min (48 atoms, 48 k-points, 3 steps) on 16 vCPUs, summing to 4.9 min.", "r²SCAN single point with band energies (40 atoms, 49 k-points, bands at 24 k-points, cell with vacuum): 1.7 min on 16 vCPUs (Intel Xeon).", "r²SCAN single point with band energies, 2 runs (4 atoms, bands at 1 k-point): 7 s (7×7×7 k-mesh) and 8 s (384 k-points) on 4 vCPUs (Intel Xeon).", "HSE06 single point with band energies, 2 runs (4 atoms, 7×7×7 k-mesh): 13 s (bands at 5 k-points) and 13 s (bands at 7 k-points) on 16 vCPUs (AMD EPYC).", "HSE06 single point (28 atoms, 16 k-points, cell with vacuum): 71 s on 16 vCPUs (AMD EPYC).", "r²SCAN single point, 4 runs (cell with vacuum): from 67 s (24 atoms, 56 k-points) to 8.7 min (48 atoms, 108 k-points) on 16 vCPUs (Intel Xeon), summing to 14 min.", "r²SCAN single point (32 atoms, 20 k-points, cell with vacuum): 1.8 min on 4 vCPUs (Intel Xeon).", "HSE06 single point (32 atoms, 20 k-points, cell with vacuum): 14 min on 16 vCPUs (Intel Xeon).", "Together these used 15 vCPU-hours.", "These runs were for 5 cuts of its faces together."]}}